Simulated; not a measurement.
{"step": "Ir(C2H4)2(acac)* → Ir(CH3C(O)CC(CH3)O)(C2H4)2* + H*", "covered_by": "Zn*, 25 in the cell, or 15.5 a nm²", "abbreviations": {"acac": "acetylacetonate, C5H7O2"}, "face": "Ir(111)", "about": "Part of a network of reactions for the thermal atomic layer deposition of Ir on itself. The slab was cut from the crystal at rev-vdW-DF2's lattice (a = 3.859 Å), and is 11.1 Å thick, with its lowest 67% of atoms held. In rev-vdW-DF2's tests of this slab with Cl, CO and an adatom, a finer k-mesh than the energies' moved an energy of adsorption by up to 0.02 eV (1.0%), a wider cell (where the site was the same) by 0.05 eV (2.3%), and more held layers by 0.06 eV (2.9%), where the percentages are of those energies' mean size.", "method": "Plane-wave PAW DFT in our DFT code. rev-vdW-DF2 made the structures and vibrations, from starts that learned potentials proposed, and r²SCAN+rVV10, optB88-vdW and RPBE are single points on those structures. optB88-vdW is close kin to rev-vdW-DF2, so their agreement shows little. RPBE has no dispersion, so it binds large fragments too weakly, to the slab and to each other. A star marks what is adsorbed. Energies are electronic, with no zero-point energy unless they say so. PET-MAD ran with D3 dispersion. The slab is Ir150, with its lowest 100 atoms held, in a cell of 1.61 nm² by 32.5 Å, with a dipole correction. Its k-mesh is 2×2 shifted for structures and 3×3 shifted for energies, which are extrapolated from a Gaussian smearing of 0.2 eV. Each energy had a search for lower electronic states. rev-vdW-DF2's also tested for a magnet, and the other methods have spin only where it found one. In a bond or a structure the slab's atoms are marked (s) and the layer's (l), and z is from the slab's highest atom under the layer alone. Atoms count as bonded within 1.22 times the sum of their covalent radii plus 0.1 Å, and hollows of different stacking aren't told apart. Wavenumbers are with the slab held still, so by the reduced mass the stretch of a bond to one of its atoms is too low, by up to about half where that atom is much the lighter. The layer is held still too, so the stretch of a heavy atom's bond to one of its light atoms can be several times too low. The layer serves as the surface. Its atoms stay near their places in the lowest arrangement found in which all touch the slab, and none of the slab's moves by over about 1.8 Å. Each energy is taken against that layer alone. Whatever the equation names is added to the whole layer. Whether such a layer would form, or last at a process's temperature, isn't tested here. Each reactant and product is at its lowest found, in a cell of its own with the whole layer.", "the_layer_alone_in_rev-vdW-DF2": {"copies_by_their_bonds": {"Zn to 3 Ir": 25}, "contacts_of_bonding_length_between_copies": {"Zn–Zn": 75}}, "search": "The learned potential PET-MAD began 18 scans and 40 guesses with the bonds half made, and refined the lowest. Another search began from a low pose of Ir(C2H4)2(acac)* that DFT had relaxed. DFT tried only the lowest few paths, and a lower one may exist. Moves between sites are taken to be faster than the step.", "known_errors": ["Against 15 barriers of small molecules on Ru, Rh, Ir and NiAl, derived from measurements (three are those of functionals that match molecular beams, one of them RPBE), the mean absolute error was 0.41 eV (46% of the mean size) in rev-vdW-DF2, 0.50 (55%) in r²SCAN+rVV10, 0.35 (39%) in optB88-vdW and 0.16 (18%) in RPBE. On average rev-vdW-DF2 put the 7 from the gas 0.56 eV (77%) too low, the 5 splittings on the surface 0.29 eV (31%) too low and the 3 recombinations 0.28 eV (22%) too high. In rev-vdW-DF2, 29 differences between them of over 0.2 eV (0.87 on average) were 58% off, and 86% had the right sign. So rev-vdW-DF2 missed our pass mark (0.2 eV and 25%, with differences under 50% off and 85% right in sign). RPBE met it. Trends between faces are barely tested. No measured case had a halogen, a precursor or a large ligand, or was on Mo or a silicide.", "In all 26 whole reactions that were checked against tabulated enthalpies (of metal halides, carbonyls and RuO₄), all four methods put the way from the gaseous precursor to the film too far uphill, by a mean 1.6 to 1.9 eV a molecule (47% to 57% of the mean size). Their spread doesn't show this error, and how it's shared among the steps is unknown.", "That check is of clean faces. Among spectators only two values were checked, water's binding among O on Ru and CO's barrier to burning among O on Rh (with 0.44 of a layer, against the measured 0.5), and the mean absolute error was 0.18 eV (20% of the mean size) in rev-vdW-DF2, 0.33 (37%) in r²SCAN+rVV10, 0.18 (21%) in optB88-vdW and 0.27 (30%) in RPBE. These are too few for a pass.", "A lower arrangement may exist. A fragment that is no step's reactant has seldom had such a start.", "Of 161 random states and tops on covered faces, a search twice as long from another seed found one lower by over 0.1 eV for 29 (18%), by 1.12 eV at most, and only a higher one for 25. It found one for 1 of the 2 that had none.", "In 14 random cases with no spin in the narrower cells, VASP's r²SCAN+rVV10 gave the saddles' heights over their two ends within 0.008 eV of this program's on average (1.0% of their mean size), and 0.04 eV at worst."], "outcome": "The top is a saddle that was converged on DFT's forces, with a negative curvature along its mode. DFT relaxations from its two sides gave the structures before and after it. Those could stop at 0.05 eV/Å, so either may be a shelf and no true minimum.", "top_above_the_reactants_eV": {"covered": {"rev-vdW-DF2": 1.54, "r²SCAN+rVV10": 1.3, "optB88-vdW": 1.68, "RPBE": 2.64, "range": "1.34 eV, 75% of their mean size (0.38 eV without RPBE)"}, "clean": {"rev-vdW-DF2": 0.67, "r²SCAN+rVV10": 0.67, "optB88-vdW": 0.78, "RPBE": 0.61}}, "top_above_the_free_molecule_eV": {"covered": {"rev-vdW-DF2": 0.71, "r²SCAN+rVV10": 0.27, "optB88-vdW": 0.62, "RPBE": 3.09, "range": "2.82 eV, 241% of their mean size (0.44 eV without RPBE)", "signs": "agree"}, "clean": {"rev-vdW-DF2": -1.81, "r²SCAN+rVV10": -2.38, "optB88-vdW": -1.7, "RPBE": 0.94}}, "rise_of_the_top_from_the_clean_face_eV": {"rev-vdW-DF2": 2.53, "r²SCAN+rVV10": 2.65, "optB88-vdW": 2.32, "RPBE": 2.15, "range": "0.50 eV, 21% of their mean size (0.33 eV without RPBE)", "signs": "agree"}, "rates": {"about": "By transition-state theory, at kT/h over the highest in free energy of the top and the two sides, with no tunnelling, diffusion or count of equivalent paths. Where two fragments meet, a constant is per site, and is to be multiplied by both coverages. The adsorbate's atoms vibrate harmonically on a rigid slab, with imaginary modes and those under 50 cm⁻¹ raised to that, which understates the entropy of what is loosely bound. They leave out the layer's own vibrations and the entropy of its arrangements. The products apart have no energy here, so no rise to them is counted.", "°C": [200, 300, 400], "forward": {"rev-vdW-DF2_zero_point_change_to_the_top_eV": -0.26, "rev-vdW-DF2_prefactor_over_the_top_at_300_°C_per_s": "6.6e+11", "log10_rate_constant_per_s": {"rev-vdW-DF2": [-1.9, 0.6, 2.3], "r²SCAN+rVV10": [0.7, 2.7, 4.1], "optB88-vdW": [-3.4, -0.7, 1.3], "RPBE": [-13.6, -9.1, -5.9], "range": [14.3, 11.8, 10.0], "range_without_RPBE": [4.1, 3.4, 2.8]}}, "from_the_gas": {"about": "Of an ideal gas that is trapped at every collision, and then either leaves or takes this step, on 15 sites a nm².", "collisions_per_site_and_s_at_10_Pa": [4300.0, 3900.0, 3600.0], "log10_chance_per_collision": {"rev-vdW-DF2": [-12.0, -10.9, -10.1], "r²SCAN+rVV10": [-7.2, -6.9, -6.7], "optB88-vdW": [-11.0, -10.0, -9.3], "RPBE": [-37.3, -31.8, -27.9], "range": [30.1, 24.9, 21.2], "range_without_RPBE": [4.8, 4.0, 3.4]}}}, "in_rev-vdW-DF2": {"apart": {"Ir(C2H4)2(acac)*": "no bond to the slab"}, "along_the_path": {"before": {"eV_against_the_top_on_the_structures_mesh": -0.96, "parting_C20–H21_Å": 1.11, "bonded": "Ir to 3 Zn; O to 1 Zn (×2); C to 1 Zn"}, "top": {"eV_against_the_top_on_the_structures_mesh": 0.0, "parting_C20–H21_Å": 1.77, "bonded": "Ir to 3 Zn; O to 1 Zn (×2); C to 1 Zn; H to 1 Zn"}, "after": {"eV_against_the_top_on_the_structures_mesh": -0.42, "parting_C20–H21_Å": 3.23, "bonded": "Ir to 3 Zn; O to 1 Zn; C to 1 Zn; H to 2 Zn; O to 2 Zn"}}, "at_the_top": {"bonds_to_the_slab_Å": {"Ir1–Zn(l)": [2.67, 2.75, 2.75], "O19–Zn(l)": [2.09], "C20–Zn(l)": [1.99], "H21–Zn(l)": [1.71], "O27–Zn(l)": [2.0]}, "own_bonds_Å": {"Ir1–C2": 2.17, "Ir1–C5": 2.19, "C2–C5": 1.42, "Ir1–C8": 2.12, "Ir1–C11": 2.14, "C8–C11": 1.43, "Ir1–C18": 2.34, "C14–C18": 1.52, "Ir1–O19": 2.2, "C18–O19": 1.36, "C18–C20": 1.45, "C20–C22": 1.43, "C22–C23": 1.51, "C22–O27": 1.29}, "bader_charge_e": -1.3, "bader_charges_e": {"Ir1": 0.24, "C2": -0.09, "C5": -0.1, "C8": -0.1, "C11": -0.1, "C14": 0.03, "C18": 0.5, "O19": -1.08, "C20": -0.29, "C22": 0.74, "C23": 0.01, "O27": -1.15}, "work_function_eV": {"the_layer_alone": 4.69, "with_it": 4.09}, "wavenumbers_cm-1": "763i 39 48 68 74 85 95 119 121 135 155 172 184 191 214 220 242 254 288 303 331 357 388 435 446 457 503 532 561 584 605 638 723 752 800 804 815 871 883 917 934 938 957 960 982 990 998 999 1022 1164 1168 1173 1187 1189 1233 1326 1338 1344 1356 1405 1411 1418 1427 1438 1448 1459 1473 2944 2946 2959 3001 3009 3015 3017 3022 3037 3047 3068 3080 3089 3132", "structure_Å": "Ir1 0.00 0.00 4.46; C2 1.01 0.52 6.31; H3 0.80 1.54 6.63; H4 0.84 -0.25 7.07; C5 1.99 0.31 5.31; H6 2.59 -0.60 5.28; H7 2.48 1.18 4.86; C8 0.12 -1.99 5.19; H9 0.93 -2.11 5.92; H10 0.11 -2.80 4.45; C11 -1.12 -1.42 5.59; H12 -1.25 -1.08 6.62; H13 -2.05 -1.74 5.10; C14 -1.39 2.61 6.12; H15 -2.22 3.33 6.11; H16 -1.53 1.95 6.98; H17 -0.46 3.16 6.24; C18 -1.37 1.87 4.78; O19 -0.26 2.15 4.06; C20 -2.62 1.62 4.09; H21 -3.31 3.17 3.62; C22 -3.82 1.21 4.74; C23 -3.92 0.81 6.19; H24 -2.98 0.40 6.57; H25 -4.72 0.07 6.30; H26 -4.18 1.69 6.79; O27 -4.94 1.11 4.10; Zn(l) -1.20 -0.94 2.27; Zn(l) 0.20 1.47 2.15; Zn(l) 1.50 -0.86 2.32; Zn(l) -2.55 1.39 2.11; Zn(l) -3.94 3.94 2.22; Zn(l) -5.33 1.51 2.19"}}, "notes": ["Ir(C2H4)2(acac)* is bound differently on the clean face (Ir to 3 Ir; C to 1 Ir (×2); O to 1 Ir), so the two faces' values are of unlike states.", "Ir(C2H4)2(acac)* is taken as it lands from the gas, with no full bond from its Ir to the slab. A form with one may be much lower, and may be the one in which it lands on another face.", "The two faces' tops are bound in unlike ways, so their difference includes a change of path.", "In RPBE the reactant lies above the free molecule at this structure, so barriers and rates from that state mean little there."], "doubts": ["Some of these results are doubtful; see the notes after them."], "notes_on_the_results": {"doubts": ["On PET-MAD 23 of 112 starts of Ir(C2H4)2(acac)* on the clean face broke up, so it may split as it lands. Its state is only the lowest that stayed whole."]}, "run_times": ["a search for a fragment's layers with the learned potential PET-MAD (179 atoms): 5,122 s on 16 vCPUs (AMD EPYC).", "anneals by molecular dynamics, and relaxations with a learned potential, and not DFT (175 atoms): 144 s on one shared H100.", "relaxations with a learned potential, and not DFT (175 atoms): 4 s on one shared H100.", "rev-vdW-DF2 relaxation of a slab in our DFT code, 2 runs (175 atoms): 151 to 372 s each on 16 vCPUs (AMD EPYC, Intel Xeon).", "a run of our DFT code that needed more memory, 2 runs (175 atoms): 319 to 1,212 s each on 16 vCPUs (AMD EPYC, Intel Xeon).", "rev-vdW-DF2 single point on a slab in our DFT code, with a search for lower electronic states, 3 runs (175 to 202 atoms): 772 to 1,334 s each on 32 vCPUs (AMD EPYC, Intel Xeon).", "a search for a fragment's poses with the learned potential PET-MAD (202 atoms): 2,956 s on 16 vCPUs (Intel Xeon).", "a search for a step's saddles with the learned potential PET-MAD, 2 runs (202 atoms): 2,487 to 3,732 s each on 16 vCPUs (AMD EPYC, Intel Xeon).", "rev-vdW-DF2 search for a saddle and its ends in our DFT code, with the learned potential PET-MAD choosing the steps, 2 runs (202 atoms): 4,755 to 7,300 s each on 16 vCPUs (AMD EPYC, Intel Xeon).", "r²SCAN+rVV10 single point on a slab in our DFT code, with a search for lower electronic states (175 atoms): 1,300 s on 16 vCPUs (Intel Xeon).", "optB88-vdW single point on a slab in our DFT code, with a search for lower electronic states (175 atoms): 674 s on 16 vCPUs (Intel Xeon).", "RPBE single point on a slab in our DFT code, with a search for lower electronic states (175 atoms): 680 s on 16 vCPUs (Intel Xeon).", "rev-vdW-DF2 single point on a slab in our DFT code, with a search for lower electronic states (175 atoms): 173 s on 16 vCPUs (Intel Xeon).", "r²SCAN+rVV10 single point on a slab in our DFT code, with a search for lower electronic states (202 atoms): 1,316 s on 32 vCPUs (Intel Xeon).", "optB88-vdW single point on a slab in our DFT code, with a search for lower electronic states (202 atoms): 224 s on 32 vCPUs (Intel Xeon).", "RPBE single point on a slab in our DFT code, with a search for lower electronic states (202 atoms): 151 s on 32 vCPUs (Intel Xeon).", "rev-vdW-DF2 force constants of an adsorbate by finite differences in our DFT code, 5 runs (202 atoms): 2,110 to 4,643 s each on 16 vCPUs (Intel Xeon)."]}